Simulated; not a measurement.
{"fragment": "SiHBr2", "formula": "SiHBr2", "face": "TiSi(210)", "about": "Part of a network of reactions for the thermal atomic layer deposition of TiSi on itself. The slab was cut from the crystal at rev-vdW-DF2's lattice (a = 6.520, b = 3.632, c = 4.994 Å), and is 8.2 Å thick, with its lowest 56% of atoms held and Si outermost. In rev-vdW-DF2 it had the lowest surface energy of 38 endings of 9 low-index faces that aren't polar, each in its smallest cell, at chemical potentials midway between those of the film's equilibria with its two neighbouring solids. In rev-vdW-DF2's tests of this slab with Cl, CO and an adatom, a finer k-mesh than the energies' moved an energy of adsorption by up to 0.005 eV (0.3%), a wider cell (where the site was the same) by 0.006 eV (0.4%), and more held layers by 0.03 eV (1.6%), where the percentages are of those energies' mean size.", "method": "Plane-wave PAW DFT. rev-vdW-DF2 made the structures and vibrations, from starts that learned potentials proposed, and r²SCAN+rVV10, optB88-vdW and RPBE are single points on those structures. optB88-vdW is close kin to rev-vdW-DF2, so their agreement shows little, and RPBE has no dispersion, so it binds large fragments too weakly. A star marks what is adsorbed. Each fragment is alone in its cell on a clean face, where a film that grows is crowded and rough. Energies are electronic, with no zero-point energy unless they say so. The slab is Ti32Si32, with its lowest 36 atoms held, in a cell of 0.97 nm² by 25 Å, with a dipole correction. Its k-mesh is 2×2 shifted for structures and 3×3 shifted for energies, which are extrapolated from a Gaussian smearing of 0.2 eV. Each energy had a search for lower electronic states. rev-vdW-DF2's also tested for a magnet, and the other methods have spin only where it found one. Free molecules and solids were relaxed in rev-vdW-DF2 too, in cells and meshes of their own, and each method has one cutoff for them and the slab. Atoms count as bonded within 1.22 times the sum of their covalent radii plus 0.1 Å, and hollows of different stacking aren't told apart. Wavenumbers are with the slab held still, so by the reduced mass the stretch of a bond to one of its atoms is too low, by up to about half where that atom is much the lighter.", "search": "The learned potential PET-MAD relaxed 112 starts, which were made by docking it at random sites. It then tried 64 changes to the lowest. Another learned potential relaxed 144 more starts. DFT relaxed 5 of the proposed structures.", "known_errors": ["Against 9 binding energies of H, O and small molecules on Ru, Rh and Ir, derived from measurements, the mean absolute error was 0.33 eV (29% of the mean size) in rev-vdW-DF2, 0.49 (43%) in r²SCAN+rVV10, 0.33 (29%) in optB88-vdW and 0.29 (25%) in RPBE. In rev-vdW-DF2, all of them were too strong. RPBE's error is mostly that of NH₃ and two alkanes, which it binds too weakly or not at all. In rev-vdW-DF2, 7 differences between them of over 0.2 eV (0.61 on average) were 25% off, and 100% had the right sign. So rev-vdW-DF2 missed our pass mark (0.2 eV and 25%, with differences under 50% off and 85% right in sign). Trends between faces are barely tested. No measured case had a halogen, a precursor or a large ligand, or was on Mo or a compound.", "A random 75 early fragments were searched again, about three times as hard and from another seed. In rev-vdW-DF2 that found a state over 0.1 eV lower (3% of a mean formation energy) in 6 of them, by at most 0.8 eV. The larger ones among them had had about 50 to 65 starts on PET-MAD, where later ones have 112."], "first_starts_that_became_something_else_on_PET-MAD": {"SiHBr* + Br*": 18, "SiH* + 2 Br*": 3, "SiBr2* + H*": 1}, "formation_energy_eV": {"reaction": "2 HBr(g) + SiH4(g) → SiHBr2* + 2.5 H2(g)", "rev-vdW-DF2": -3.22, "r²SCAN+rVV10": -3.2, "optB88-vdW": -3.25, "RPBE": -2.02, "range": "1.23 eV, 42% of their mean size (0.05 eV without RPBE)", "signs": "agree"}, "in_rev-vdW-DF2": {"bonded": "Br to 1 Ti (×2); Si to 1 Ti", "bonds_to_the_slab_Å": {"Br1–Ti(s)": [2.64], "Si2–Ti(s)": [2.48], "Br4–Ti(s)": [2.73]}, "own_bonds_Å": {"Br1–Si2": 2.47, "Si2–H3": 1.51, "Si2–Br4": 2.46}, "bader_charge_e": -0.69, "bader_charges_e": {"Br1": -0.59, "Si2": 1.12, "H3": -0.62, "Br4": -0.6}, "work_function_eV": {"clean": 4.59, "with_it": 4.8}, "d_band_centre_of_the_bonded_atoms_when_clean_eV": 1.03, "largest_move_of_a_slab_atom_Å": 0.21, "wavenumbers_cm-1": "43 55 57 100 110 121 207 219 281 631 657 2057", "poses_and_their_eV_above_it_on_the_structures_mesh": [["Br to 1 Ti (×2); Si to 1 Ti", 0.0], ["Br to 1 Ti; Si to 1 Si and 2 Ti; H to 1 Ti", 0.23], ["Br to 1 Ti (×2); Si to 1 Si and 1 Ti", 0.23], ["Br to 1 Ti; Si to 2 Si and 2 Ti; H to 1 Ti", 0.26], ["Br to 1 Ti; Si to 2 Ti; H to 1 Ti", 0.26]], "structure_Å": "Br1 0.00 0.00 2.34; Si2 2.22 -0.78 1.59; H3 2.91 -0.28 2.83; Br4 1.92 -3.09 2.40; Ti(s) -0.10 0.66 -0.21; Ti(s) 2.73 -0.58 -0.83; Ti(s) 2.13 -3.71 -0.25"}, "run_times": ["a search for a fragment's poses with the learned potential PET-MAD (68 atoms): 263 s on 16 vCPUs (AMD EPYC).", "relaxations with a learned potential, and not DFT (68 atoms): 12 s on one shared H100.", "rev-vdW-DF2 relaxation of a slab, 6 runs (64 to 68 atoms): 43 to 56 s each on 16 vCPUs (AMD EPYC, Intel Xeon).", "rev-vdW-DF2 single point on a slab, with a search for lower electronic states, 3 runs (64 to 68 atoms): 60 to 237 s each on 16 vCPUs (AMD EPYC, Intel Xeon).", "r²SCAN+rVV10 single point on a slab, with a search for lower electronic states, 2 runs (64 to 68 atoms): 199 to 346 s each on 16 vCPUs (Intel Xeon).", "optB88-vdW single point on a slab, with a search for lower electronic states, 2 runs (64 to 68 atoms): 45 to 72 s each on 16 vCPUs (Intel Xeon).", "RPBE single point on a slab, with a search for lower electronic states, 2 runs (64 to 68 atoms): 27 to 32 s each on 16 vCPUs (AMD EPYC, Intel Xeon).", "rev-vdW-DF2 force constants of an adsorbate by finite differences in the DFT code (68 atoms): 165 s on 16 vCPUs (AMD EPYC)."]}